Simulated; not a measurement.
{"formula": "Sr6PN2F3", "space_group": "C2/m", "property": "elastic stiffness", "method": {"name": "r²SCAN, from the stresses under strains of about 1% with the atoms relaxed, at 0 K", "program": "dft", "known_error": "In our tests of r²SCAN on semiconductors and insulators without moments, the bulk modulus was typically 6% from the measured one (167 crystals), and the shear modulus 4%, mostly too high (57)."}, "notes": ["The constants are the independent ones, in Voigt's notation, with x along a and y in the plane of a and b.", "The remaining notes are on the crystal's structure and ground state.", "The gap in r²SCAN is typically 20 to 30% too narrow, by our tests."], "caution": "Some of these results are doubtful; see the notes after them.", "values": {"bulk_modulus_GPa": null, "shear_modulus_GPa": null, "young_modulus_GPa": null, "poisson_ratio": null, "elastically_stable": null, "elastic_constants_GPa": {"C11": 112, "C12": 24.2, "C13": 26.1, "C22": 77.7, "C23": 14.5, "C33": 65.5, "C44": 8.1, "C55": 18.2, "C66": 28.4, "C15": -8.2, "C25": -14.6, "C35": -19.5, "C46": -15.2}, "density_g_per_cm3": 4.09}, "structure": {"cell": {"a": 6.83, "b": 12.098, "c": 6.581, "beta": 106.78}, "sites": [["Sr", "4i", 0.3114, 0, 0.7759], ["Sr", "8j", 0.2442, 0.1848, 0.2261], ["P", "2a", 0, 0, 0], ["N", "4g", 0, 0.3345, 0], ["F", "2d", 0, 0.5, 0.5], ["F", "4h", 0, 0.1994, 0.5]], "relaxed_in": "r²SCAN", "starting_structure": "a calculated one from the Alexandria database"}, "ground_state": {"method": "r²SCAN", "program": "dft", "energy_above_hull_meV_per_atom": 91, "magnetic_order": "none"}, "notes_on_the_results": {"notes": ["No moduli are given, since a strain in the proportions ε₄ = 1, ε₆ = 0.5 costs too little to tell whether the crystal is mechanically stable."]}, "run_times": {"this_property": ["r²SCAN relaxation in a fixed cell for the elastic constants, 9 runs (12 atoms, 80 k-points): from 8 s (4 steps) to 18 s (5 steps) on 16 vCPUs (AMD EPYC), summing to 1.8 min."]}}